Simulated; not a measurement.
{"material": "amorphous Si₉Se₉₁", "family": "selector and phase-change alloys", "design": {"base": "Se", "second": "Si", "second_percent": 9, "third": null, "third_percent": 0, "fourth": null, "fourth_percent": 0}, "nominal_atomic_percent": {"Se": 91.0, "Si": 9.0}, "method": "One cell of this glass, which learned potentials quenched from the melt and DFT then relaxed. One cell's values scatter about the glass's. The melts were cooled under a load, which was chosen to bring six trial glasses near their measured densities. So fast a quench leaves more disorder than a real glass has, and the composition may really crystallise or unmix. VASP then calculated the cells in r²SCAN+rVV10 at one k-point, without spin. A cell counts as relaxed if no force is over 0.15 eV/Å. A learned potential proposes how the ions follow a strain or a field, and directions in which it slides are pinned. That can leave one cell's modulus a fifth too high. The moduli are Voigt's averages, an upper bound. Neighbours are counted within 0.4 Å of the sum of their covalent radii but not across four-membered rings, and their means are over the atoms. The mean bond length averages each kind of bond's median. The formation energy is from the elements' crystals and molecules, whose runs had their own cutoff and k-meshes, with no correction. The electrons' responses are plain r²SCAN's. The spectrum is of independent electrons on a finer mesh, with the empty bands raised by HSE06's shift. Tauc's line is fitted where α is 100,000 to 400,000 per cm. The index is at 1550 nm, from that spectrum alone. The index leaves out the defects' absorption, below the Tauc gap or under 0.25 eV in r²SCAN. A nearly gapless cell's index can be a fifth from the others'.", "check_against_measurements": {"summary": "Against measurements on chalcogenide films and glasses, this method's mean error, and its root-mean-square error in a change, were: density 3% low and 4% (32 cases, and 1 with no value); Young's modulus 14% low and 20% (32 cases); index 7% high and 11% (18 cases); dielectric constant κ 4% high and 24% (8 cases, and 2 with no value); Tauc gap 22% low and 29% (27 cases). Over amorphous materials of all sorts, they were 1% high and 2% for 50 bond lengths, and 1% high and 13% for 53 coordination numbers. Between like materials the Tauc gap did no better than predicting no change. There were too few cases to judge dielectric constant κ. No formation energy or thermal conductivity was compared.", "properties": {"density": {"bar": "met", "least_change_taken_as_resolved": "10%"}, "Young's modulus": {"bar": "missed, with an error in a change of 20%, against a bar of 13% and 44% for predicting no change", "least_change_taken_as_resolved": "22%"}, "refractive index": {"bar": "missed, with an error in a change of 11%, against a bar of 3.5% and 22% for predicting no change", "least_change_taken_as_resolved": "13%"}, "mean bond length": {"bar": "missed, with an error in a change of 2.7% among films, against a bar of 2% and 22% for predicting no change", "least_change_taken_as_resolved": "4%"}, "mean coordination number": {"bar": "missed, with an error in a change of 13% (15% among films), against a bar of 10% and 69% for predicting no change", "least_change_taken_as_resolved": "17%"}}, "failed": {"Tauc gap, between like materials": "an error in a change of 29%, against a bar of 9% and 24% for predicting no change"}}, "atoms_in_the_cell": {"Se": 91, "Si": 9}, "density_g_per_cm3": 3.859, "youngs_modulus_gpa": 10.049, "mean_coordination": 2.18, "mean_bond_length_angstrom": 2.334, "formation_energy_ev_per_atom": -0.037, "bulk_modulus_gpa": 8.609, "shear_modulus_gpa": 3.849, "failures": [], "structure_from_the_learned_potential": {"cubic_cell_side_angstrom": 14.539, "positions_angstrom": {"Se": [[4.311, 9.738, 10.135], [9.731, 9.772, 8.633], [2.814, 8.916, 5.02], [8.939, 4.313, 13.095], [9.625, 5.408, 9.066], [3.351, 9.577, 0.749], [1.573, 5.32, 0.919], [6.196, 1.62, 2.039], [3.731, 13.655, 0.834], [9.597, 13.266, 7.388], [4.707, 1.382, 3.846], [5.678, 11.181, 7.116], [8.495, 10.862, 0.17], [3.346, 4.458, 6.319], [5.535, 13.202, 11.322], [5.18, 3.868, 13.12], [13.266, 11.591, 11.486], [10.391, 2.088, 8.298], [13.296, 2.998, 14.381], [7.569, 12.439, 1.626], [9.259, 11.018, 6.687], [7.275, 0.824, 13.317], [4.94, 12.779, 5.542], [1.846, 2.837, 7.131], [4.827, 1.467, 8.286], [9.155, 0.868, 0.199], [6.725, 1.131, 6.999], [3.866, 0.461, 11.772], [1.126, 7.227, 5.067], [6.172, 5.5, 8.35], [13.729, 1.665, 3.453], [0.98, 5.435, 11.698], [7.646, 11.381, 11.183], [10.484, 14.432, 4.177], [1.167, 3.16, 14.514], [1.117, 11.789, 4.433], [4.541, 11.458, 3.628], [12.041, 0.411, 2.481], [12.889, 8.68, 6.923], [2.773, 2.123, 2.741], [10.459, 2.985, 11.851], [3.131, 7.86, 2.304], [6.092, 7.728, 7.501], [11.237, 5.285, 6.013], [12.222, 13.003, 9.971], [2.617, 12.624, 9.056], [9.551, 3.133, 2.771], [13.082, 3.911, 2.942], [6.906, 10.224, 13.138], [8.806, 6.726, 1.283], [2.43, 11.623, 12.677], [11.0, 0.114, 13.484], [0.624, 0.596, 11.078], [13.387, 4.822, 5.066], [12.673, 5.282, 14.162], [14.504, 8.292, 13.493], [5.933, 7.602, 0.017], [7.631, 9.576, 9.597], [0.829, 14.01, 4.961], [7.125, 2.812, 10.206], [7.254, 3.63, 2.631], [1.913, 0.032, 2.019], [5.169, 6.564, 2.008], [6.706, 10.804, 3.136], [0.922, 8.681, 9.755], [5.276, 5.853, 11.803], [7.728, 14.041, 8.493], [10.633, 7.997, 0.449], [12.347, 7.279, 10.544], [13.294, 3.938, 8.98], [12.953, 10.842, 8.014], [0.012, 5.641, 7.934], [0.688, 0.264, 13.502], [6.209, 7.583, 5.168], [14.476, 11.855, 2.31], [9.304, 6.326, 3.537], [2.316, 5.308, 4.407], [3.875, 8.019, 13.513], [11.501, 11.055, 12.932], [1.973, 10.078, 6.958], [10.881, 9.633, 2.082], [14.488, 9.563, 2.094], [12.379, 12.318, 6.243], [13.826, 14.036, 6.801], [12.937, 0.711, 10.613], [9.967, 2.11, 4.819], [4.272, 5.432, 9.698], [12.65, 8.846, 3.382], [11.741, 12.692, 0.037], [3.028, 0.838, 6.872], [8.448, 8.193, 4.645]], "Si": [[0.258, 6.042, 13.766], [2.735, 13.804, 13.317], [11.263, 4.203, 8.002], [7.187, 2.979, 12.494], [3.76, 11.829, 10.854], [9.309, 3.306, 9.895], [13.699, 7.622, 8.747], [14.477, 7.449, 11.38], [3.716, 10.826, 8.183]]}}, "structure_relaxed_by_dft": {"cubic_cell_side_angstrom": 14.737, "positions_angstrom": {"Se": [[4.387, 9.979, 10.248], [9.895, 9.989, 8.702], [2.828, 9.081, 5.17], [9.1, 4.42, 13.262], [9.757, 5.459, 9.069], [3.289, 9.842, 0.68], [1.622, 5.495, 0.884], [6.374, 1.286, 2.275], [3.655, 13.715, 0.855], [9.697, 13.473, 7.516], [4.754, 1.287, 3.986], [5.712, 11.393, 7.216], [8.558, 10.975, 0.039], [3.494, 4.601, 6.304], [5.562, 13.478, 11.459], [5.352, 3.989, 13.266], [13.296, 11.638, 11.761], [10.621, 2.113, 8.512], [13.638, 3.035, 14.545], [7.731, 12.564, 1.531], [9.373, 11.232, 6.769], [7.399, 0.954, 13.589], [4.998, 12.933, 5.574], [1.996, 3.046, 7.245], [4.899, 1.528, 8.333], [9.332, 1.057, 0.216], [6.825, 1.16, 7.116], [3.964, 0.492, 11.993], [1.202, 7.329, 5.196], [6.25, 5.509, 8.474], [13.928, 1.609, 3.491], [0.91, 5.568, 11.899], [7.723, 11.567, 11.225], [10.739, 14.459, 4.267], [1.313, 3.322, 14.737], [1.378, 11.871, 4.258], [4.735, 11.594, 3.65], [12.209, 0.349, 2.548], [13.184, 8.78, 6.989], [2.973, 2.168, 2.702], [10.658, 3.191, 11.967], [3.061, 8.127, 2.237], [6.156, 7.739, 7.649], [11.385, 5.246, 6.042], [12.602, 13.149, 10.125], [2.676, 12.856, 9.131], [9.688, 2.98, 2.99], [13.265, 3.843, 2.984], [6.94, 10.445, 13.164], [8.749, 6.705, 1.421], [2.439, 11.866, 12.754], [11.156, 0.228, 13.718], [0.676, 0.687, 11.265], [13.537, 4.826, 5.072], [12.908, 5.288, 14.524], [14.535, 8.418, 13.671], [5.912, 7.834, 0.016], [7.81, 9.733, 9.7], [0.865, 14.082, 4.826], [7.31, 2.839, 10.367], [7.386, 3.369, 2.725], [1.955, 0.161, 1.974], [5.168, 6.946, 2.079], [6.956, 11.031, 3.177], [0.937, 8.791, 9.936], [5.31, 5.957, 11.932], [7.829, 14.277, 8.612], [10.613, 7.934, 0.625], [12.532, 7.391, 10.578], [13.48, 4.035, 9.031], [13.2, 10.923, 8.115], [0.003, 5.727, 7.957], [0.767, 0.376, 13.671], [6.129, 7.692, 5.309], [0.082, 11.725, 2.244], [9.224, 6.28, 3.674], [2.385, 5.455, 4.42], [3.872, 8.278, 13.705], [11.391, 11.338, 13.079], [1.988, 10.245, 7.084], [10.759, 9.738, 2.097], [14.395, 9.452, 2.303], [12.643, 12.498, 6.452], [14.424, 13.94, 6.884], [13.148, 0.614, 10.885], [10.091, 1.898, 5.011], [4.349, 5.432, 9.846], [12.454, 9.099, 3.582], [11.754, 12.925, 0.027], [3.039, 0.981, 6.903], [8.388, 8.171, 4.78]], "Si": [[0.213, 6.176, 13.968], [2.77, 14.01, 13.501], [11.434, 4.237, 8.063], [7.363, 3.073, 12.657], [3.812, 12.079, 10.948], [9.483, 3.397, 10.017], [13.96, 7.718, 8.836], [14.61, 7.586, 11.544], [3.742, 11.027, 8.281]]}}, "run_times": ["melt and quench on a learned NEP in LAMMPS, and an anneal on PET-MAD-S 1.6, 6 runs (100 atoms): 1,095 to 1,357 s each on 4 vCPUs (AMD EPYC).", "r²SCAN+rVV10 relaxation in VASP, 6 runs (100 atoms): 757 to 3,310 s each on 16 vCPUs (AMD EPYC).", "r²SCAN response to a field in VASP, 2 runs (100 atoms): 1,314 to 2,876 s each on 16 vCPUs (AMD EPYC, Intel Xeon).", "r²SCAN+rVV10 force constants in VASP, 2 runs (100 atoms): 434 to 540 s each on 16 vCPUs (AMD EPYC).", "r²SCAN+rVV10 elastic constants in VASP, 6 runs (100 atoms): 632 to 1,214 s each on 16 vCPUs (AMD EPYC, Intel Xeon).", "HSE06 levels in VASP, 4 runs (100 atoms): 175 to 307 s each on 16 vCPUs (AMD EPYC, Intel Xeon).", "r²SCAN optical spectrum in VASP, 4 runs (100 atoms): 441 to 855 s each on 16 vCPUs (AMD EPYC).", "r²SCAN response to a field in VASP, with no result, 2 runs: 69 to 8,486 s each on 16 vCPUs (AMD EPYC)."]}